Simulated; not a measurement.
{"formula": "Cu2Mo(NH3)4(CN)8", "space_group": "Fdd2", "property": "refractive index and optical absorption", "method": {"name": "r²SCAN+rVV10 by independent particles, moved to HSE06's gap, without excitons, local fields, phonons or spin–orbit coupling", "program": "dft", "known_error": "We have no test on magnets, and in our tests on 54 other crystals with direct gaps over 1.2 eV, it missed the refractive index measured below the gap by 3% on average."}, "notes": ["The onsets share the error of HSE06's gap. In our tests on 44 magnetic insulators of 3d metals, HSE06 missed the measured gap, mostly an edge of absorption, by 0.7 eV on average, and was usually too wide.", "The remaining notes are on the crystal's structure and ground state.", "Without a U, the gap in r²SCAN+rVV10 of a compound with moments on an open d shell can be several times too narrow.", "r²SCAN+rVV10 can choose the wrong magnetic order, or give one to a crystal that really has none."], "caution": "Some of these results are doubtful; see the notes after them.", "structure": {"cell": {"a": 16.156, "b": 22.655, "c": 8.967}, "sites": [["Cu", "16b", 0.0656, 0.2079, -0.0015], ["Mo", "8a", 0, 0, 0.2179], ["C", "16b", 0.0143, 0.4414, 0.907], ["C", "16b", 0.0298, 0.0861, 0.1404], ["C", "16b", 0.0773, 0.4848, 0.5282], ["C", "16b", 0.1259, 0.0049, 0.2853], ["N", "16b", 0.018, 0.1737, 0.8094], ["N", "16b", 0.0247, 0.4112, 0.0105], ["N", "16b", 0.0511, 0.1306, 0.0891], ["N", "16b", 0.0549, 0.2588, 0.5696], ["N", "16b", 0.0938, 0.285, 0.8984], ["N", "16b", 0.1165, 0.4807, 0.4204], ["H", "16b", -0.0191, 0.2026, 0.7541], ["H", "16b", 0.0164, 0.3627, 0.3332], ["H", "16b", 0.0632, 0.1617, 0.7365], ["H", "16b", 0.07, 0.2885, 0.7936], ["H", "16b", 0.0708, 0.3195, 0.959], ["H", "16b", 0.094, 0.0411, 0.6376]], "relaxed_in": "r²SCAN+rVV10", "starting_structure": "a measured one from the Crystallography Open Database"}, "values": {"refractive_index_at_long_wavelengths": 1.73, "electronic_permittivity": 3.01, "refractive_index_at_589_nm": 1.77, "refractive_index_at_589_nm_by_polarisation": {"along a": 1.76, "along b": 1.75, "along c": 1.8}, "birefringence_at_long_wavelengths": 0.039, "birefringence_at_589_nm": 0.041, "abbe_number": 24, "onset_of_direct_absorption_at_1_per_μm_eV": 2.99, "onset_above_band_gap_eV": 0.02, "onset_of_direct_absorption_at_10_per_μm_eV": 5.55, "direct_absorption_at_589_nm_per_μm": 0, "efficiency_of_an_ideal_solar_cell_0.5_μm_thick_by_direct_absorption_percent": 2.1}, "ground_state": {"method": "r²SCAN+rVV10", "program": "dft", "energy_above_hull_meV_per_atom": 269, "magnetic_order": "ferromagnetic", "kind_of_order_is_decided_in_this_method": false}, "notes_on_the_results": {"notes": ["Every transition is moved up by 1.73 eV, which makes the least direct gap 2.97 eV, as in HSE06. That is also its band gap.", "The transition across r²SCAN+rVV10's least direct gap, at Γ, is weak: its Kane energy 2|p|²/m is 0.03 eV, as a mean over polarisations (0.10 along a, 0.00 along b and 0.00 along c). The first transition at that point whose mean Kane energy is 1 eV or more lies 3.01 eV higher.", "The polarisations' onsets lie close together: their spread, from where one reaches 1 per μm to where all do, is 0.04 eV.", "Up to 10 eV, the mean ε₂, smoothed by 0.1 eV, has peaks of 0.39 at 3.1 eV, 0.18 at 4.7 eV, 3.7 at 6.3 eV and 2.8 at 6.9 eV.", "Sunlight (AM1.5G) offers 2.1 mA/cm² above the band gap of 2.97 eV, of which a film 500 nm thick on a mirror, with no reflection at its front, absorbs 0.9. With only the radiative loss of a perfect absorber with that gap, a film's efficiency would be 2.1%. That is as uncertain as the absorption near the edge.", "The shift exceeds the gap that it corrects, so the strength of the absorption near the edge is uncertain. Where that absorption is strong, the index is uncertain too, even at long wavelengths. In a magnet one shift for all transitions is crude, and those within an ion's own shell, which colour many such crystals, are missing.", "The remaining notes are on the crystal's structure and ground state.", "The magnetic order is undecided, since the lowest states are too close to rank with confidence.", "The gap depends on the order: in r²SCAN+rVV10 and on the same k-points, another state, with opposed spins and no net moment, has a gap that is 0.06 eV wider."]}, "run_times": {"this_property": ["HSE06 single point with band energies (70 atoms, 12 k-points, bands at 4 k-points, spin-polarised): 2.3 min on 32 vCPUs (AMD EPYC).", "r²SCAN+rVV10 single point with independent-particle optics (70 atoms, 75 k-points, 354 bands, k·p interpolation between the k-points, spin-polarised): 4.0 min on 16 vCPUs (AMD EPYC).", "r²SCAN+rVV10 single point with independent-particle optics (70 atoms, 75 k-points, 1 k-point for the optics, 96 empty bands, spin-polarised): 5.2 min on 16 vCPUs (AMD EPYC).", "Together these used 3.7 vCPU-hours."]}}